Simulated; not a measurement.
{"formula": "Mg6AgIn2", "space_group": "C2/m", "property": "relaxed structure and formation energy", "method": {"name": "r²SCAN", "program": "dft", "known_error": "On alloys and other crystals with few anions or none in our tests, it missed measured formation enthalpies by 0.05 eV per atom and volumes by 1.5% on average. Its competing phases and elements may have used any of our builds. Put on one zero, their energies agreed within 0.13 meV per atom in nine of ten, but about one magnetic run in fifty ended in another state."}, "notes": ["A learned potential took the relaxation's first steps, and DFT finished it. No distortion of lower symmetry was looked for, except any that an order of spins or orbitals brings, so the crystal may be unstable against one.", "The hull is built from a list of measured and predicted phases of these elements, in the same method. Most of those were relaxed by a learned potential and then loosely by DFT, which in a few left the potential's cell as it was.", "In our tests the cohesive energies of 22 transition metals missed by 0.4 eV per atom on average, and a compound carries its elements' errors in proportion.", "The states at the Fermi level are averaged over about 0.1 eV.", "A label such as Mg1 counts that element's sites, in the structure's order.", "The formation energy is relative to hcp Mg, fcc Ag and tetragonal In."], "values": {"formation_energy_eV_per_atom": -0.095, "energy_above_hull_meV_per_atom": 51, "cohesive_energy_eV_per_atom": 2.09, "band_gap_eV": 0.0, "states_at_fermi_level_per_eV_per_atom": 0.35, "unenhanced_sommerfeld_coefficient_mJ_per_K2_per_mol_of_atoms": 0.82, "density_g_per_cm3": 4.16, "volume_Å3_per_atom": 21.44, "magnetic_order": "none", "dimensions_of_bonding": 3, "is_polar": false, "nearest_neighbours_Å": {"Mg–Ag": 3.0, "Mg–In": 3.03}, "neighbours": {"Mg1": "1 Ag at 3.00 Å, 3 In (2 at 3.07 and 1 at 3.08 Å) and 8 Mg at 3.13 to 3.28 Å [cuboctahedron]", "Mg2": "4 In (1 at 3.03, 1 at 3.10 and 2 at 3.16 Å), 5 Mg (2 at 3.07, 2 at 3.13 and 1 at 3.19 Å) and 3 Ag (2 at 3.07 and 1 at 3.09 Å) [cuboctahedron]", "Mg3": "3 In (1 at 3.06 and 2 at 3.17 Å) and 9 Mg at 3.07 to 3.20 Å [cuboctahedron]", "Ag": "8 Mg (2 at 3.00, 4 at 3.07 and 2 at 3.09 Å) and 4 In at 3.15 Å [cuboctahedron]", "In": "10 Mg at 3.03 to 3.17 Å and 2 Ag at 3.15 Å [cuboctahedron]"}, "lowest_mixture_of_other_formulas": [{"formula": "Mg2In", "space_group": "P-62m", "share_of_atoms": 0.667, "formation_energy_eV_per_atom": -0.13, "structure_is_from": "the Materials Project"}, {"formula": "Mg2Ag", "space_group": "Fd-3m", "share_of_atoms": 0.333, "formation_energy_eV_per_atom": -0.16, "structure_is_from": "Alexandria"}], "energy_above_that_mixture_meV_per_atom": 45}, "structure": {"cell": {"a": 9.721, "b": 4.471, "c": 9.276, "beta": 106.83}, "sites": [["Mg", "4i", 0.0036, 0, 0.6778], ["Mg", "4i", 0.3326, 0, 0.1023], ["Mg", "4i", 0.3349, 0, 0.4466], ["Ag", "2a", 0, 0, 0], ["In", "4i", 0.3347, 0, 0.7768]], "relaxed_in": "r²SCAN", "before_relaxation": {"source": "a calculated one from the Alexandria database", "space_group": "C2/m", "cell": {"a": 9.873, "b": 4.441, "c": 9.445, "beta": 107.31}, "sites": [["Mg", "4i", 0.0026, 0, 0.6771], ["Mg", "4i", 0.3349, 0, 0.1021], ["Mg", "4i", 0.3357, 0, 0.4459], ["Ag", "2a", 0, 0, 0], ["In", "4i", 0.3324, 0, 0.7763]]}}, "notes_on_the_results": {"notes": ["The crystal lies 51 meV per atom above another structure of this formula, one from Alexandria in space group P-62m. That structure has a formation energy of −0.145 eV per atom and 21.6 Å³ per atom, and is listed with 9 atoms in its primitive cell. On its own mesh of k-points, that structure's gap is zero in r²SCAN.", "No moments survive from a start with parallel spins."]}, "run_times": {"relaxation_and_ground_state": ["The learned potential PET-MAD, first guess at the structure, which DFT may not use (9 atoms): 14 s on 4 vCPUs (AMD EPYC).", "r²SCAN single point, 2 runs (9 atoms): 19 s (192 k-points, light settings) and 25 s (50 k-points, spin-polarised) on 4 vCPUs (Intel Xeon).", "r²SCAN single point, 2 runs (9 atoms): 8 s (192 k-points, spin-polarised, light settings) and 15 s (576 k-points) on 16 vCPUs (Intel Xeon).", "r²SCAN relaxation, 2 runs (9 atoms, 4 steps): 15 s (200 k-points) and 30 s (576 k-points) on 16 vCPUs (Intel Xeon).", "r²SCAN single point with band energies (9 atoms, 240 k-points, bands at 314 k-points): 11 s on 16 vCPUs (Intel Xeon).", "Together these used 25 vCPU-minutes."]}}